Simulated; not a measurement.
{"what": "Decomposition of Al(CH3CH(CH2)CH3)3 in the gas", "formula": "AlC12H27", "abbreviations": {"CH3CH(CH2)CH3": "isobutyl, bound by its CH2"}, "about": "The first step by which one uncharged molecule falls into two, in the gas, which competes with atomic layer deposition. Routes of several steps, chains of radicals, reactions between molecules and those on surfaces weren't searched, and any of them can be far faster. The molecule is a precursor, a co-reactant or a possible by-product of a cycle that deposits a conductor, and may never have been made. Formulas show which atoms are joined, and no multiple bonds.", "method": {"program": "The DFT code, in Gaussian basis sets, with all electrons and scalar relativity (X2C), but for the values that are marked as in plane waves.", "search": "The learned potential OrbMol-v2 searched each species' shapes, conformers and spins. It also ranked the breaking of every bond outside a ring, and the usual eliminations, in which an atom or group moves through a ring of up to six to another that then leaves. It sought the saddles of up to six with low products. DFT followed the loss of each ligand from a metal, and what the potential found likeliest of the rest. Retro-ene steps, those that break two bonds of a ring, and most within one alkyl group weren't searched.", "structures": "The lowest few forms of each low spin, and the saddles, were relaxed in PBE0-D3(BJ), which also gave the harmonic vibrations. That used x2c-TZVPPall on C and H, and the energies' basis on other atoms.", "energies": "Single points on those structures, each with a search for lower electronic states, in x2c-TZVPPall (quadruple zeta from K on) with added diffuse functions, and with no counterpoise correction. Open shells are unrestricted, and so is a singlet where that lowers it. Each species has the spin that is lowest in ωB97M-V, which is the main method, and a saddle has the molecule's. ωB97M(2) is a double hybrid, which can fail badly for a partly filled d shell.", "CCSD(T)": "On restricted Hartree–Fock orbitals, in x2c-TZVPPall, plus MP2's change on going to x2c-QZVPPall with added diffuse functions. Hf to Hg instead have cc-pwCVTZ-PP and cc-pwCVQZ-PP, with core potentials. The valence is correlated, with any shells just under it. It isn't extrapolated to a complete basis.", "plane_waves": "Four functionals that are used on metals' surfaces are shown for comparison, and enter no rate. They are PAW single points on the same structures and spins, with 10 Å or more between periodic images, and cutoffs centred on 510 or 570 eV. RPBE has no dispersion, and optB88-vdW is close kin to rev-vdW-DF2, so their agreement shows little.", "thermal_terms": "An ideal gas of rigid rotors with unscaled harmonic vibrations, in one conformer. The entropy of modes under about 100 cm⁻¹ is damped by Grimme's formula. All the methods share these terms, and the spin–orbit shift.", "charges_and_bond_orders": "Intrinsic charges come from the DFT code's own form of intrinsic atomic orbitals, and bond orders are Wiberg–Mayer indices in similar orbitals.", "rates": "A channel with a saddle has transition-state theory's rate, with no tunnelling. One without is a rough ceiling, as no path was calculated: the equilibrium constant, times the rate at which its products would rejoin at every collision of hard spheres 5 Å across. That ceiling and kT/h cap every channel. A barrier to rejoining, a change of spin or the need to line up can make the real rate lower by powers of ten. Each is then slowed to 100 Pa of N2 by Lindemann and Hinshelwood's formula, with strong collisions and harmonic states. They're forward rates alone, and an error of 10 kJ/mol changes one 8-fold at 300 °C. The shared entropies' error can be tenfold too, and isn't in the spread."}, "check_against_measurements": "A check on 9 measured activation energies (of β-hydride elimination from alkyls of B, Al and Ga, and of the decay of SiH4, Si2H6 and GeH4) missed its marks, as only 5 gave a saddle in PBE0. With ωB97M-V added for such saddles, 9 of the same cases give one, and ωB97M-V is off by a mean of 10 kJ/mol (6.3%), and most on Si2H6, whose saddle lies under its products. Its changes between like molecules are 83% off, and too few are clear for a verdict. On 36 measured main-group bond enthalpies (nearly all to H, halogens or alkyls, and none of them to Ga or In), ωB97M-V is off by a mean of 10 kJ/mol (3.1%), and passes the marks that were set beforehand. On 19 measured enthalpies of splitting dimers (halides of Li, Na, K, Al, Ga, In, Sn and Fe, and Al2Me6), ωB97M-V is off by a mean of 5 kJ/mol (3.1%), and passes the marks that were set beforehand. Its cases on iron's chlorides hadn't all given a value. Against 5 measured rates of silanes' and aluminium alkyls' eliminations at high pressure, the rates were off by a mean factor of 18.1 in ωB97M-V, 19.8 in PBE0-D3(BJ) and 86.0 in r²SCAN-D4. As free-energy barriers, in ωB97M-V, 8 differences between them of over 0.2 eV (0.68 on average) were 29% off, and 100% had the right sign. So ωB97M-V missed our pass mark (tenfold, with differences under 50% off and 85% right in sign). No transition metal's rate was checked, nor the slowing at low pressure.", "searched": {"starts_of_the_molecule": 52, "channels_ranked_by_the_learned_potential": 12, "saddles_sought": 6, "saddles_that_it_found": 5}, "doubts": ["Some of these results are doubtful; see the notes after them."], "channels": [{"reaction": "Al(CH3CH(CH2)CH3)3 → AlH(CH3CH(CH2)CH3)2 + CH3C(CH2)CH3", "how": "H moves from C to Al through a ring of 4 atoms, and the bond between that Al and C breaks", "products_less_the_molecule": {"enthalpy_at_298_K_kJ_per_mol": {"ωB97M-V": 107.8, "PBE0-D3(BJ)": 115.3, "r²SCAN-D4": 107.5, "ωB97M(2)": 106.5, "CCSD(T)": 103.5}, "agreement": "They agree on its sign, and span 12 kJ/mol, or 11% of ωB97M-V's.", "the_same_in_plane_waves": {"rev-vdW-DF2": 94.9, "r²SCAN+rVV10": 109.2, "optB88-vdW": 95.2, "RPBE": 66.4}, "PBE0-D3(BJ)_entropy_at_298_K_and_1_bar_J_per_mol_K": 184}, "saddle": {"notes": "It's the lowest of 40 tries with the learned potential, refined in PBE0-D3(BJ). Only the potential's own saddle, which lies close by, was followed downhill to both sides. In ωB97M-V's enthalpy it lies below the separate products.", "over_the_molecule": {"enthalpy_at_298_K_kJ_per_mol": {"ωB97M-V": 106.8, "PBE0-D3(BJ)": 99.1, "r²SCAN-D4": 86.5, "ωB97M(2)": 109.7, "CCSD(T)": 109.6}, "agreement": "They agree on its sign, and span 23 kJ/mol, or 22% of ωB97M-V's.", "the_same_in_plane_waves": {"rev-vdW-DF2": 82.2, "r²SCAN+rVV10": 85.9, "optB88-vdW": 82.9, "RPBE": 90.7}, "PBE0-D3(BJ)_entropy_at_298_K_and_1_bar_J_per_mol_K": 1}, "in_PBE0-D3(BJ)": {"imaginary_wavenumber_cm⁻¹": 594, "breaking": [{"bond": "C–H", "length_Å": 1.757, "PBE0_order": 0.24}, {"bond": "Al–C", "length_Å": 2.116, "PBE0_order": 0.46}], "forming": [{"bond": "Al–H", "length_Å": 1.666, "PBE0_order": 0.56}], "atoms_Å": "Al 0.000 0.000 0.000; C -0.156 -2.105 -0.147; H -0.901 -2.309 -0.907; H -0.361 -2.473 0.852; C 1.180 -1.930 -0.541; H 1.576 -0.219 -0.496; C 1.525 -2.036 -1.996; H 1.608 -3.100 -2.246; H 0.744 -1.606 -2.622; H 2.473 -1.550 -2.224; C 2.273 -2.270 0.428; H 2.000 -1.998 1.448; H 2.424 -3.354 0.399; H 3.211 -1.780 0.169; C -1.022 0.843 -1.469; H -0.970 1.932 -1.320; H -0.508 0.663 -2.421; C -2.491 0.436 -1.590; H -2.533 -0.640 -1.806; C -3.242 0.672 -0.287; H -3.199 1.728 -0.006; H -4.295 0.393 -0.373; H -2.813 0.095 0.537; C -3.184 1.159 -2.739; H -2.668 0.980 -3.685; H -4.223 0.838 -2.853; H -3.185 2.239 -2.563; C -0.069 0.523 1.906; H 0.797 0.110 2.440; H -0.950 0.063 2.370; C -0.111 2.038 2.124; H -0.987 2.436 1.595; C -0.267 2.391 3.598; H -1.166 1.935 4.018; H 0.590 2.023 4.169; H -0.332 3.472 3.750; C 1.123 2.713 1.544; H 2.029 2.329 2.022; H 1.098 3.795 1.694; H 1.221 2.529 0.469"}}, "forward_rate_at_300_°C": {"log10_per_s_in_100_Pa_of_N2": {"ωB97M-V": 3.6, "PBE0-D3(BJ)": 4.3, "r²SCAN-D4": 5.4, "ωB97M(2)": 3.3, "CCSD(T)": 3.3}, "in_ωB97M-V": {"at_high_pressure": {"log10_per_s": 3.6, "Arrhenius_energy_kJ_per_mol": 114, "log10_of_the_prefactor_per_s": 13.9}, "log10_of_the_share_of_10_Pa_of_this_reactant_that_this_step_alone_would_split_at_equilibrium": 0.0}}}, {"reaction": "Al(CH3CH(CH2)CH3)3 → Al(CH3CH(CH2)CH3)2(CH3) + CH3CHCH2", "how": "C moves from C to Al through a ring of 4 atoms, and the bond between that Al and C breaks", "products_less_the_molecule": {"enthalpy_at_298_K_kJ_per_mol": {"ωB97M-V": 81.5, "PBE0-D3(BJ)": 90.9, "r²SCAN-D4": 80.3, "ωB97M(2)": 82.9, "CCSD(T)": 79.1}, "agreement": "They agree on its sign, and span 12 kJ/mol, or 14% of ωB97M-V's.", "the_same_in_plane_waves": {"rev-vdW-DF2": 75.8, "r²SCAN+rVV10": 82.9, "optB88-vdW": 74.5, "RPBE": 36.0}, "PBE0-D3(BJ)_entropy_at_298_K_and_1_bar_J_per_mol_K": 210}, "saddle": {"notes": "It's the lowest of 40 tries with the learned potential, refined in PBE0-D3(BJ). Only the potential's own saddle, which lies close by, was followed downhill to both sides.", "over_the_molecule": {"enthalpy_at_298_K_kJ_per_mol": {"ωB97M-V": 152.0, "PBE0-D3(BJ)": 146.0, "r²SCAN-D4": 129.9, "ωB97M(2)": 157.6, "CCSD(T)": 155.0}, "agreement": "They agree on its sign, and span 28 kJ/mol, or 18% of ωB97M-V's.", "the_same_in_plane_waves": {"rev-vdW-DF2": 130.3, "r²SCAN+rVV10": 129.4, "optB88-vdW": 129.1, "RPBE": 136.8}, "PBE0-D3(BJ)_entropy_at_298_K_and_1_bar_J_per_mol_K": -1}, "in_PBE0-D3(BJ)": {"imaginary_wavenumber_cm⁻¹": 453, "breaking": [{"bond": "C–C", "length_Å": 2.134, "PBE0_order": 0.44}, {"bond": "Al–C", "length_Å": 2.027, "PBE0_order": 0.5}], "forming": [{"bond": "Al–C", "length_Å": 2.156, "PBE0_order": 0.4}], "atoms_Å": "Al 0.000 0.000 0.000; C -0.395 -1.950 -0.390; H -1.140 -2.018 -1.175; H -0.622 -2.501 0.517; C 0.975 -1.942 -0.803; H 1.142 -1.886 -1.872; C 1.969 -2.769 -0.052; H 1.850 -2.639 1.025; H 1.764 -3.819 -0.281; H 3.001 -2.553 -0.323; C 2.077 -0.131 -0.565; H 1.915 0.947 -0.714; H 2.655 -0.268 0.346; H 2.658 -0.447 -1.425; C -0.821 1.183 -1.353; H -0.554 2.225 -1.123; H -0.355 0.977 -2.326; C -2.341 1.085 -1.487; H -2.593 0.054 -1.772; C -3.032 1.374 -0.162; H -2.791 2.384 0.182; H -4.119 1.303 -0.250; H -2.717 0.677 0.620; C -2.878 2.005 -2.576; H -2.410 1.790 -3.539; H -3.961 1.904 -2.696; H -2.664 3.049 -2.331; C 0.078 0.357 1.945; H 0.984 -0.103 2.365; H -0.757 -0.184 2.409; C 0.022 1.823 2.380; H -0.901 2.263 1.981; C -0.024 1.958 3.896; H -0.874 1.414 4.314; H 0.885 1.545 4.343; H -0.104 3.004 4.208; C 1.188 2.622 1.814; H 2.142 2.190 2.133; H 1.164 3.660 2.153; H 1.178 2.634 0.721"}}, "forward_rate_at_300_°C": {"log10_per_s_in_100_Pa_of_N2": {"ωB97M-V": -0.6, "PBE0-D3(BJ)": -0.1, "r²SCAN-D4": 1.4, "ωB97M(2)": -1.2, "CCSD(T)": -0.9}, "in_ωB97M-V": {"at_high_pressure": {"log10_per_s": -0.6, "Arrhenius_energy_kJ_per_mol": 160, "log10_of_the_prefactor_per_s": 13.9}, "log10_of_the_share_of_10_Pa_of_this_reactant_that_this_step_alone_would_split_at_equilibrium": 0.0}}}, {"reaction": "Al(CH3CH(CH2)CH3)3 → Al(CH3CH(CH2)CH3)2 + CH3CH(CH2)CH3", "how": "a ligand leaves the metal", "products_less_the_molecule": {"enthalpy_at_298_K_kJ_per_mol": {"ωB97M-V": 343.8, "PBE0-D3(BJ)": 314.0, "r²SCAN-D4": 301.8, "ωB97M(2)": 337.7, "CCSD(T)": 331.3}, "agreement": "They agree on its sign, and span 42 kJ/mol, or 12% of ωB97M-V's.", "the_same_in_plane_waves": {"rev-vdW-DF2": 308.7, "r²SCAN+rVV10": 302.7, "optB88-vdW": 310.6, "RPBE": 267.2}, "PBE0-D3(BJ)_entropy_at_298_K_and_1_bar_J_per_mol_K": 218}, "ceiling_on_the_forward_rate_at_300_°C": {"log10_per_s_in_100_Pa_of_N2": {"ωB97M-V": -9.9, "PBE0-D3(BJ)": -7.1, "r²SCAN-D4": -6.0, "ωB97M(2)": -9.3, "CCSD(T)": -8.7}, "in_ωB97M-V": {"at_high_pressure": {"log10_per_s": -9.9, "Arrhenius_energy_kJ_per_mol": 347, "log10_of_the_prefactor_per_s": 21.8}, "log10_of_the_share_of_10_Pa_of_this_reactant_that_this_step_alone_would_split_at_equilibrium": -7.8}}}, {"reaction": "Al(CH3CH(CH2)CH3)3 → Al(CH3CH(CH2)CH3)2(CH3CHCH2) + CH3", "how": "a covalent bond breaks", "products_less_the_molecule": {"enthalpy_at_298_K_kJ_per_mol": {"ωB97M-V": 323.2, "PBE0-D3(BJ)": 307.1, "r²SCAN-D4": 282.4, "ωB97M(2)": 330.7, "CCSD(T)": 322.9}, "agreement": "They agree on its sign, and span 48 kJ/mol, or 15% of ωB97M-V's.", "the_same_in_plane_waves": {"rev-vdW-DF2": 302.5, "r²SCAN+rVV10": 283.4, "optB88-vdW": 297.3, "RPBE": 269.2}, "PBE0-D3(BJ)_entropy_at_298_K_and_1_bar_J_per_mol_K": 183}, "ceiling_on_the_forward_rate_at_300_°C": {"log10_per_s_in_100_Pa_of_N2": {"ωB97M-V": -9.7, "PBE0-D3(BJ)": -8.2, "r²SCAN-D4": -5.9, "ωB97M(2)": -10.3, "CCSD(T)": -9.6}, "in_ωB97M-V": {"at_high_pressure": {"log10_per_s": -9.7, "Arrhenius_energy_kJ_per_mol": 326, "log10_of_the_prefactor_per_s": 20.1}, "log10_of_the_share_of_10_Pa_of_this_reactant_that_this_step_alone_would_split_at_equilibrium": -7.8}}}, {"reaction": "Al(CH3CH(CH2)CH3)3 → Al(CH3CH(CH2)CH3) + CH3CH(CH3)CH2CH2CH(CH3)CH3", "how": "an elimination", "products_less_the_molecule": {"enthalpy_at_298_K_kJ_per_mol": {"ωB97M-V": 138.1, "PBE0-D3(BJ)": 141.1, "r²SCAN-D4": 157.4, "ωB97M(2)": 133.3, "CCSD(T)": 131.9}, "agreement": "They agree on its sign, and span 25 kJ/mol, or 18% of ωB97M-V's.", "the_same_in_plane_waves": {"rev-vdW-DF2": 125.1, "r²SCAN+rVV10": 157.7, "optB88-vdW": 132.9, "RPBE": 106.7}, "PBE0-D3(BJ)_entropy_at_298_K_and_1_bar_J_per_mol_K": 189}, "saddle": "In 24 tries the learned potential found no saddle that joins these, which doesn't show that there is none. It has no rate."}], "oligomers": {"Al2(CH3CH(CH2)CH3)6 → 2 Al(CH3CH(CH2)CH3)3": {"enthalpy_at_298_K_kJ_per_mol": {"ωB97M-V": 77.3, "PBE0-D3(BJ)": 82.1, "r²SCAN-D4": 77.6, "ωB97M(2)": 67.9}, "agreement": "They agree on its sign, and span 14 kJ/mol, or 18% of ωB97M-V's.", "the_same_in_plane_waves": {"rev-vdW-DF2": 60.2, "r²SCAN+rVV10": 79.6, "optB88-vdW": 69.8, "RPBE": -44.1}, "PBE0-D3(BJ)_entropy_at_298_K_and_1_bar_J_per_mol_K": 226}, "log10_of_the_share_of_formula_units_that_are_single_in_10_Pa": {"100 °C": {"ωB97M-V": 0.0, "PBE0-D3(BJ)": 0.0, "r²SCAN-D4": 0.0, "ωB97M(2)": 0.0}, "200 °C": {"ωB97M-V": 0.0, "PBE0-D3(BJ)": 0.0, "r²SCAN-D4": 0.0, "ωB97M(2)": 0.0}, "300 °C": {"ωB97M-V": 0.0, "PBE0-D3(BJ)": 0.0, "r²SCAN-D4": 0.0, "ωB97M(2)": 0.0}, "400 °C": {"ωB97M-V": 0.0, "PBE0-D3(BJ)": 0.0, "r²SCAN-D4": 0.0, "ωB97M(2)": 0.0}}}, "these_channels_together": {"conditions": "10 Pa of the vapour in 100 Pa of N2. In ωB97M-V at 300 °C the fastest is Al(CH3CH(CH2)CH3)3 → AlH(CH3CH(CH2)CH3)2 + CH3C(CH2)CH3, which has the rate of its saddle. Each channel is weighted by the share of the formula units that are in its reactant.", "fastest_of_them_at_300_°C": "the same in every method", "log10_of_the_forward_rate_per_s": {"100 °C": {"ωB97M-V": -1.9, "PBE0-D3(BJ)": -0.9, "r²SCAN-D4": 0.9, "ωB97M(2)": -2.3, "CCSD(T)": -2.3}, "200 °C": {"ωB97M-V": 1.4, "PBE0-D3(BJ)": 2.2, "r²SCAN-D4": 3.6, "ωB97M(2)": 1.1, "CCSD(T)": 1.1}, "300 °C": {"ωB97M-V": 3.6, "PBE0-D3(BJ)": 4.3, "r²SCAN-D4": 5.4, "ωB97M(2)": 3.3, "CCSD(T)": 3.3}, "400 °C": {"ωB97M-V": 5.1, "PBE0-D3(BJ)": 5.7, "r²SCAN-D4": 6.4, "ωB97M(2)": 4.9, "CCSD(T)": 4.9}}, "spread_across_methods_in_powers_of_ten": {"100 °C": 3.2, "200 °C": 2.6, "300 °C": 2.1, "400 °C": 1.6}, "°C_at_which_the_forward_rate_reaches_0.01_per_s": {"ωB97M-V": 100, "PBE0-D3(BJ)": 75, "r²SCAN-D4": 30, "ωB97M(2)": 110, "CCSD(T)": 110}, "°C_at_which_Al(CH3CH(CH2)CH3)3 → AlH(CH3CH(CH2)CH3)2 + CH3C(CH2)CH3_alone_would_split_1%_of_10_Pa_of_its_reactant_at_equilibrium": {"ωB97M-V": 45, "PBE0-D3(BJ)": 65, "r²SCAN-D4": 45, "ωB97M(2)": 40, "CCSD(T)": 35}}, "species": [{"species": "Al(CH3CH(CH2)CH3)3", "spin_in_ωB97M-V": "singlet", "in_PBE0-D3(BJ)": {"ligands": [{"ligand": "CH3CH(CH2)CH3", "count": 3, "distances_Å": {"Al–C": [1.969]}, "summed_bond_order": 0.81, "intrinsic_charge_e": -0.36}], "centre's_charge_e": {"intrinsic": 1.08, "Bader": 2.28}, "dipole_moment_D": 0.19, "highest_filled_level_eV": -6.9, "orbital_gap_eV": 6.52, "zero_point_energy_kJ_per_mol": 953.1, "entropy_at_298_K_J_per_mol_K": 572, "atoms_Å": "Al 0.000 0.000 0.000; C 0.362 -1.927 -0.183; H 1.340 -2.048 -0.669; H -0.357 -2.378 -0.881; C 0.344 -2.707 1.134; H 1.090 -2.265 1.806; C 0.711 -4.172 0.936; H -0.013 -4.659 0.276; H 1.696 -4.272 0.476; H 0.722 -4.718 1.883; C -1.014 -2.586 1.811; H -1.264 -1.543 2.035; H -1.802 -2.984 1.163; H -1.049 -3.137 2.753; C -0.943 0.967 -1.434; H -1.369 1.898 -1.038; H -0.201 1.289 -2.179; C -2.046 0.161 -2.125; H -1.598 -0.751 -2.540; C -3.107 -0.266 -1.120; H -3.564 0.610 -0.649; H -3.905 -0.843 -1.592; H -2.685 -0.888 -0.324; C -2.682 0.930 -3.276; H -1.933 1.217 -4.017; H -3.450 0.339 -3.782; H -3.152 1.846 -2.907; C 0.676 0.983 1.567; H 1.673 1.376 1.322; H 0.843 0.289 2.401; C -0.224 2.129 2.036; H -0.355 2.829 1.202; C -1.602 1.607 2.418; H -2.098 1.116 1.574; H -1.525 0.875 3.228; H -2.261 2.410 2.758; C 0.392 2.901 3.195; H 0.534 2.243 4.058; H -0.242 3.734 3.510; H 1.370 3.304 2.923"}}, {"species": "Al2(CH3CH(CH2)CH3)6", "spin_in_ωB97M-V": "singlet", "in_PBE0-D3(BJ)": {"ligands": [{"ligand": "CH3CH(CH2)CH3", "count": 4, "distances_Å": {"Al–C": [1.977]}, "summed_bond_order": 0.81, "intrinsic_charge_e": -0.35}, {"ligand": "CH3CH(CH2)CH3, bridging", "count": 2, "distances_Å": {"Al–C": [2.128, 2.193]}, "summed_bond_order": 0.85, "intrinsic_charge_e": -0.26}], "distances_from_the_first_centre_to_the_others_Å": [2.574], "first_centre's_charge_e": {"intrinsic": 0.96, "Bader": 2.32}, "atoms_Å": "Al 0.000 0.000 0.000; C 0.472 -1.626 -1.021; H 1.355 -1.373 -1.621; H 0.828 -2.394 -0.318; C -0.580 -2.254 -1.939; H -1.006 -1.466 -2.573; C -1.721 -2.879 -1.149; H -2.185 -2.167 -0.462; H -2.499 -3.265 -1.810; H -1.353 -3.714 -0.545; C 0.037 -3.291 -2.871; H -0.709 -3.728 -3.540; H 0.484 -4.104 -2.291; H 0.825 -2.849 -3.484; C -0.716 1.342 -1.487; H -0.726 2.407 -1.778; H -0.308 0.846 -2.374; C -2.212 0.977 -1.354; H -2.309 -0.037 -0.939; C -2.879 0.955 -2.722; H -3.932 0.675 -2.643; H -2.390 0.247 -3.393; H -2.827 1.945 -3.184; C -2.946 1.924 -0.419; H -2.483 1.967 0.566; H -2.950 2.936 -0.831; H -3.985 1.614 -0.291; C -0.988 0.017 1.713; H -2.052 -0.202 1.558; H -0.963 1.045 2.095; C -0.455 -0.925 2.800; H 0.642 -0.883 2.811; C -0.927 -0.498 4.184; H -0.599 0.518 4.415; H -2.020 -0.513 4.234; H -0.546 -1.162 4.964; C -0.851 -2.369 2.530; H -0.487 -2.714 1.561; H -1.941 -2.469 2.525; H -0.458 -3.039 3.297; Al 0.942 2.350 -0.466; C 2.008 0.760 0.439; H 2.633 0.451 -0.406; H 1.872 -0.173 1.013; C 2.836 1.666 1.378; H 2.870 2.690 0.976; C 2.220 1.740 2.765; H 2.768 2.441 3.398; H 1.178 2.057 2.731; H 2.255 0.759 3.247; C 4.278 1.182 1.451; H 4.876 1.821 2.105; H 4.317 0.163 1.847; H 4.744 1.176 0.464; C 0.102 3.647 0.768; H 0.849 4.061 1.458; H -0.602 3.102 1.407; C -0.634 4.819 0.105; H -1.211 4.448 -0.753; C -1.630 5.461 1.063; H -2.370 4.735 1.405; H -1.111 5.847 1.946; H -2.162 6.294 0.595; C 0.340 5.864 -0.421; H 1.036 5.442 -1.147; H -0.187 6.691 -0.902; H 0.930 6.279 0.402; C 2.143 3.027 -1.885; H 2.690 3.855 -1.414; H 1.511 3.516 -2.641; C 3.150 2.131 -2.606; H 3.780 1.639 -1.854; C 4.075 2.946 -3.502; H 3.500 3.453 -4.282; H 4.603 3.712 -2.930; H 4.821 2.315 -3.993; C 2.463 1.042 -3.416; H 1.864 0.385 -2.784; H 3.187 0.421 -3.948; H 1.794 1.485 -4.160"}}, {"species": "Al(CH3CH(CH2)CH3)2", "spin_in_ωB97M-V": "doublet", "in_PBE0-D3(BJ)": {"ligands": [{"ligand": "CH3CH(CH2)CH3", "count": 2, "distances_Å": {"Al–C": [1.985]}, "summed_bond_order": 0.85, "intrinsic_charge_e": -0.34}], "centre's_charge_e": {"intrinsic": 0.68, "Bader": 1.47}, "atoms_Å": "Al 0.000 0.000 0.000; C 1.268 -0.824 -1.286; H 1.457 -0.084 -2.076; H 0.801 -1.678 -1.790; C 2.587 -1.261 -0.642; H 3.057 -0.382 -0.186; C 3.559 -1.823 -1.671; H 3.136 -2.712 -2.149; H 3.767 -1.093 -2.455; H 4.509 -2.110 -1.213; C 2.334 -2.277 0.464; H 1.700 -1.866 1.258; H 1.831 -3.163 0.065; H 3.265 -2.605 0.933; C 0.740 1.192 1.406; H 0.804 2.196 0.963; H 1.780 0.886 1.592; C -0.020 1.249 2.729; H -1.052 1.559 2.520; C -0.074 -0.128 3.375; H -0.577 -0.853 2.726; H 0.936 -0.500 3.572; H -0.613 -0.110 4.325; C 0.586 2.266 3.688; H 1.617 1.993 3.932; H 0.024 2.322 4.624; H 0.604 3.264 3.244"}}, {"species": "CH3CH(CH2)CH3", "spin_in_ωB97M-V": "doublet", "in_PBE0-D3(BJ)": {"bond_lengths_Å": {"C–H": [1.08, 1.09, 1.1], "C–C": [1.48, 1.52]}, "atoms_Å": "C 0.000 0.000 0.000; H -0.539 0.512 0.787; H -0.554 -0.681 -0.634; C 1.479 0.079 -0.081; H 1.898 -0.704 0.575; C 1.981 -0.205 -1.493; H 1.623 0.559 -2.188; H 3.072 -0.210 -1.528; H 1.628 -1.175 -1.850; C 1.999 1.418 0.432; H 3.091 1.441 0.431; H 1.659 1.609 1.452; H 1.643 2.235 -0.199"}}, {"species": "Al(CH3CH(CH2)CH3)2(CH3CHCH2)", "spin_in_ωB97M-V": "doublet", "in_PBE0-D3(BJ)": {"ligands": [{"ligand": "CH3CH(CH2)CH3", "count": 2, "distances_Å": {"Al–C": [1.974]}, "summed_bond_order": 0.82, "intrinsic_charge_e": -0.34}, {"ligand": "CH3CHCH2", "count": 1, "distances_Å": {"Al–C": [2.074, 2.159]}, "summed_bond_order": 0.99, "intrinsic_charge_e": -0.28}], "centre's_charge_e": {"intrinsic": 0.98, "Bader": 2.23}, "atoms_Å": "Al 0.000 0.000 0.000; C 0.494 1.793 -0.663; H -0.291 2.103 -1.364; H 1.404 1.701 -1.270; C 0.698 2.889 0.388; H 0.908 3.835 -0.129; C 1.890 2.590 1.285; H 2.802 2.448 0.700; H 1.723 1.676 1.864; H 2.067 3.402 1.994; C -0.557 3.095 1.221; H -0.436 3.913 1.935; H -0.795 2.191 1.794; H -1.421 3.321 0.591; C 1.080 -1.141 1.188; H 0.649 -2.151 1.210; H 1.011 -0.774 2.220; C 2.552 -1.241 0.780; H 2.981 -0.231 0.789; C 2.689 -1.785 -0.635; H 3.735 -1.861 -0.940; H 2.180 -1.149 -1.367; H 2.246 -2.784 -0.707; C 3.354 -2.089 1.757; H 3.286 -1.689 2.771; H 4.412 -2.134 1.482; H 2.970 -3.113 1.778; C -1.535 -0.923 -1.046; H -1.676 -0.426 -2.000; H -1.407 -2.001 -1.092; C -2.125 -0.355 0.130; H -2.593 0.621 0.033; C -2.563 -1.200 1.285; H -3.566 -1.609 1.105; H -1.894 -2.050 1.434; H -2.603 -0.635 2.217"}}, {"species": "CH3", "spin_in_ωB97M-V": "doublet", "in_PBE0-D3(BJ)": {"bond_lengths_Å": {"C–H": [1.08]}, "atoms_Å": "C 0.000 0.000 0.000; H 0.208 0.568 0.894; H -0.318 -1.029 0.076; H 0.110 0.460 -0.970"}}, {"species": "AlH(CH3CH(CH2)CH3)2", "spin_in_ωB97M-V": "singlet", "in_PBE0-D3(BJ)": {"ligands": [{"ligand": "CH3CH(CH2)CH3", "count": 2, "distances_Å": {"Al–C": [1.965]}, "summed_bond_order": 0.83, "intrinsic_charge_e": -0.36}, {"ligand": "H", "count": 1, "distances_Å": {"Al–H": [1.596]}, "summed_bond_order": 0.91, "intrinsic_charge_e": -0.24}], "centre's_charge_e": {"intrinsic": 0.95, "Bader": 2.26}, "atoms_Å": "Al 0.000 0.000 0.000; C -0.511 0.999 -1.613; H -0.019 0.512 -2.468; H -1.583 0.818 -1.782; C -0.243 2.504 -1.646; H 0.834 2.668 -1.528; C -0.948 3.205 -0.493; H -0.610 2.824 0.477; H -0.766 4.282 -0.502; H -2.029 3.050 -0.554; C -0.658 3.121 -2.976; H -1.732 2.990 -3.138; H -0.443 4.192 -3.008; H -0.138 2.646 -3.810; C 1.335 0.591 1.316; H 0.784 0.965 2.192; H 1.849 -0.308 1.685; C 2.377 1.621 0.877; H 1.854 2.530 0.559; C 3.308 2.003 2.020; H 4.036 2.759 1.712; H 3.863 1.127 2.370; H 2.748 2.400 2.869; C 3.178 1.108 -0.311; H 3.703 0.184 -0.050; H 2.533 0.895 -1.170; H 3.927 1.833 -0.638; H -0.726 -1.397 0.262"}}, {"species": "CH3C(CH2)CH3", "spin_in_ωB97M-V": "singlet", "in_PBE0-D3(BJ)": {"bond_lengths_Å": {"C–H": [1.08, 1.09], "C–C": [1.33, 1.5]}, "atoms_Å": "C 0.000 0.000 0.000; H -0.482 0.463 -0.853; H 0.556 0.648 0.667; C -0.087 -1.308 0.218; C 0.572 -1.965 1.389; H 1.279 -2.731 1.056; H -0.168 -2.475 2.014; H 1.108 -1.246 2.008; C -0.849 -2.218 -0.691; H -1.301 -1.676 -1.521; H -1.642 -2.738 -0.144; H -0.194 -2.993 -1.101"}}, {"species": "Al(CH3CH(CH2)CH3)2(CH3)", "spin_in_ωB97M-V": "singlet", "in_PBE0-D3(BJ)": {"ligands": [{"ligand": "CH3CH(CH2)CH3", "count": 2, "distances_Å": {"Al–C": [1.969]}, "summed_bond_order": 0.81, "intrinsic_charge_e": -0.37}, {"ligand": "CH3", "count": 1, "distances_Å": {"Al–C": [1.959]}, "summed_bond_order": 0.83, "intrinsic_charge_e": -0.39}], "centre's_charge_e": {"intrinsic": 1.12, "Bader": 2.29}, "atoms_Å": "Al 0.000 0.000 0.000; C -0.549 -1.889 0.088; H 0.253 -2.521 -0.316; H -1.392 -2.032 -0.603; C -0.936 -2.393 1.480; H -1.767 -1.779 1.851; C 0.223 -2.231 2.454; H 1.097 -2.790 2.106; H 0.519 -1.181 2.558; H -0.030 -2.596 3.452; C -1.407 -3.841 1.452; H -1.709 -4.189 2.444; H -0.605 -4.495 1.097; H -2.257 -3.965 0.777; C 1.301 0.560 -1.368; H 0.832 0.577 -2.360; H 1.619 1.593 -1.176; C 2.533 -0.351 -1.395; H 2.206 -1.362 -1.670; C 3.167 -0.433 -0.013; H 3.464 0.560 0.334; H 2.474 -0.850 0.729; H 4.055 -1.070 -0.006; C 3.559 0.100 -2.426; H 3.926 1.102 -2.184; H 3.120 0.140 -3.425; H 4.420 -0.573 -2.460; C -0.751 1.311 1.247; H 0.047 1.810 1.808; H -1.445 0.881 1.972; H -1.281 2.103 0.708"}}, {"species": "CH3CHCH2", "spin_in_ωB97M-V": "singlet", "in_PBE0-D3(BJ)": {"bond_lengths_Å": {"C–H": [1.08, 1.09], "C–C": [1.32, 1.49]}, "atoms_Å": "C 0.000 0.000 0.000; H 0.525 0.502 0.806; H -0.525 0.626 -0.711; C 0.003 -1.321 -0.107; H -0.538 -1.779 -0.932; C 0.697 -2.253 0.824; H 1.432 -2.864 0.292; H 1.212 -1.713 1.619; H -0.012 -2.948 1.284"}}, {"species": "Al(CH3CH(CH2)CH3)", "spin_in_ωB97M-V": "singlet", "in_PBE0-D3(BJ)": {"ligands": [{"ligand": "CH3CH(CH2)CH3", "count": 1, "distances_Å": {"Al–C": [2.001]}, "summed_bond_order": 0.84, "intrinsic_charge_e": -0.41}], "centre's_charge_e": {"intrinsic": 0.41, "Bader": 0.8}, "atoms_Å": "Al 0.000 0.000 0.000; C -1.242 -0.695 1.406; H -1.536 0.118 2.088; H -2.173 -1.007 0.908; C -0.665 -1.856 2.223; H -0.340 -2.645 1.530; C 0.561 -1.399 3.003; H 1.347 -1.015 2.343; H 0.997 -2.212 3.588; H 0.295 -0.594 3.695; C -1.692 -2.476 3.161; H -1.274 -3.319 3.719; H -2.041 -1.733 3.884; H -2.563 -2.834 2.608"}}, {"species": "CH3CH(CH3)CH2CH2CH(CH3)CH3", "spin_in_ωB97M-V": "singlet", "in_PBE0-D3(BJ)": {"bond_lengths_Å": {"C–H": [1.09, 1.1], "C–C": [1.52, 1.53]}, "atoms_Å": "C 0.000 0.000 0.000; H -0.055 -0.863 0.671; H 0.755 -0.214 -0.757; H -0.963 0.086 -0.508; C 0.318 1.265 0.784; H 0.407 2.093 0.069; C -0.813 1.594 1.746; H -0.942 0.790 2.478; H -1.762 1.716 1.219; H -0.613 2.515 2.297; C 1.642 1.159 1.534; H 1.781 2.072 2.126; H 1.565 0.339 2.257; C 2.859 0.962 0.646; H 2.825 -0.025 0.172; H 2.822 1.692 -0.171; C 4.199 1.105 1.363; H 4.222 2.099 1.827; C 5.345 1.024 0.366; H 6.311 1.167 0.857; H 5.364 0.044 -0.120; H 5.248 1.780 -0.415; C 4.374 0.068 2.462; H 4.313 -0.944 2.049; H 3.611 0.158 3.237; H 5.349 0.170 2.944"}}], "relaxed_again_in_plane_waves": {"method": "From the same search, relaxed in rev-vdW-DF2 with the spin held, and with vibrations by finite differences. Its entropy is harmonic, at 1 bar, with softer modes raised to 50 cm⁻¹.", "species": [{"species": "Al(CH3CH(CH2)CH3)3", "in_rev-vdW-DF2": {"spin": "singlet", "entropy_at_298_K_J_per_mol_K": 604, "wavenumbers_cm⁻¹_(imaginary_as_negative)": "31 31 34 48 49 52 83 84 114 199 199 205 237 237 238 253 266 266 278 336 336 368 386 386 398 415 415 562 579 580 661 682 682 798 803 803 896 896 896 929 929 931 936 936 936 986 986 992 1041 1052 1052 1144 1144 1146 1158 1158 1159 1184 1185 1190 1299 1305 1305 1307 1307 1308 1346 1346 1347 1365 1365 1365 1387 1387 1388 1430 1431 1431 1440 1440 1440 1449 1450 1450 1453 1454 1456 2880 2880 2882 2888 2888 2889 2913 2913 2914 2920 2921 2921 2925 2925 2926 2971 2971 2971 2986 2986 2986 2995 2995 2996 3001 3001 3001"}}, {"species": "Al2(CH3CH(CH2)CH3)6", "in_rev-vdW-DF2": {"spin": "singlet", "entropy_at_298_K_J_per_mol_K": 980, "wavenumbers_cm⁻¹_(imaginary_as_negative)": "24 34 36 38 50 52 56 57 61 64 73 76 78 93 98 102 113 124 133 134 146 158 163 166 182 211 219 223 228 234 236 236 238 239 240 247 251 267 268 273 277 291 303 307 344 349 356 370 373 375 378 383 387 393 401 407 418 420 425 432 532 547 582 590 605 612 635 648 662 665 680 696 795 798 806 806 811 812 894 896 896 896 900 900 927 928 930 931 932 933 937 938 939 940 941 942 998 1001 1006 1008 1016 1019 1047 1052 1054 1059 1063 1066 1145 1146 1146 1147 1151 1152 1164 1167 1169 1172 1182 1184 1188 1191 1194 1197 1212 1215 1292 1294 1300 1302 1304 1305 1306 1306 1307 1308 1333 1339 1346 1346 1346 1347 1350 1351 1364 1365 1365 1367 1369 1369 1381 1383 1390 1392 1394 1397 1428 1432 1433 1434 1435 1436 1438 1438 1439 1439 1440 1440 1448 1449 1450 1450 1450 1451 1452 1455 1456 1456 1457 1458 2843 2845 2862 2864 2866 2868 2876 2878 2880 2887 2897 2898 2908 2919 2921 2922 2922 2922 2927 2927 2928 2928 2930 2930 2933 2938 2939 2940 2940 2941 2983 2984 2984 2984 2988 2990 2991 2992 2992 2993 2996 2996 2996 2997 2998 3000 3001 3004 3005 3007 3014 3017 3026 3032"}}]}, "notes_on_the_results": {"doubts": ["This molecule is one of the check's. At 140 °C and high pressure, ωB97M-V's rate for single molecules is 280 times too fast."]}, "run_times": ["search over shapes, conformers and spins, with the learned potential OrbMol-v2, 7 runs (26 to 80 atoms): 81 to 1,457 s each on 16 vCPUs (AMD EPYC, Intel Xeon).", "rev-vdW-DF2 relaxations and vibrations in plane waves, in the DFT code (40 atoms): 2,729 s on 16 vCPUs (AMD EPYC).", "single points in four functionals in plane waves, in the DFT code, 9 runs (26 to 40 atoms): 77 to 181 s each on 16 vCPUs (AMD EPYC).", "rev-vdW-DF2 relaxations and vibrations in plane waves, in the DFT code (80 atoms): 538 s on one H200.", "single points in four functionals in plane waves, in the DFT code, 2 runs (80 atoms): 105 to 112 s each on 32 vCPUs (AMD EPYC).", "PBE0-D3(BJ) relaxations and vibrations, in the DFT code, 3 runs (31 to 40 atoms): 93 to 283 s each on 16 vCPUs (AMD EPYC).", "single points in four functionals, with PBE0's charges and bond orders, in the DFT code, 5 runs (31 to 40 atoms): 66 to 157 s each on 16 vCPUs (AMD EPYC).", "survey of the ways to fall apart, with the learned potential OrbMol-v2 (40 atoms): 76 s on 16 vCPUs (AMD EPYC).", "CCSD(T) in a triple-zeta basis, and MP2 in a quadruple-zeta one, in the DFT code, 6 runs (27 to 40 atoms): 37 to 137 s each on one H200.", "PBE0-D3(BJ) relaxations and vibrations, in the DFT code (80 atoms): 117 s on one H200.", "single points in four functionals, with PBE0's charges and bond orders, in the DFT code (80 atoms): 51 s on one H200.", "PBE0-D3(BJ) relaxations and vibrations, in the DFT code, 3 runs (26 to 28 atoms): 87 to 307 s each on 8 vCPUs (AMD EPYC).", "single points in four functionals, with PBE0's charges and bond orders, in the DFT code, 3 runs (26 to 28 atoms): 68 to 170 s each on 8 vCPUs (AMD EPYC).", "single points in four functionals in plane waves, in the DFT code, in which at least one calculation stopped for want of memory, 3 runs (26 to 28 atoms): 64 to 119 s each on 8 vCPUs (AMD EPYC).", "search over shapes, conformers and spins, with the learned potential OrbMol-v2, 5 runs (4 to 14 atoms): 16 to 50 s each on 4 vCPUs (AMD EPYC, Intel Xeon).", "PBE0-D3(BJ) relaxations and vibrations, in the DFT code, 5 runs (4 to 14 atoms): 8 to 48 s each on 4 vCPUs (AMD EPYC).", "single points in four functionals, with PBE0's charges and bond orders, in the DFT code, 5 runs (4 to 14 atoms): 8 to 126 s each on 4 vCPUs (AMD EPYC).", "CCSD(T) in a triple-zeta basis, and MP2 in a quadruple-zeta one, in the DFT code, 3 runs (9 to 13 atoms): 7 to 86 s each on 8 vCPUs (AMD EPYC).", "single points in four functionals in plane waves, in the DFT code, 5 runs (4 to 14 atoms): 65 to 112 s each on 8 vCPUs (AMD EPYC).", "CCSD(T) in a triple-zeta basis, and MP2 in a quadruple-zeta one, in the DFT code (4 atoms): 4 s on 4 vCPUs (AMD EPYC).", "search for a saddle point, with the learned potential OrbMol-v2, 6 runs (40 atoms): 813 to 1,978 s each on 16 vCPUs (AMD EPYC).", "CCSD(T) in a triple-zeta basis, and MP2 in a quadruple-zeta one, in the DFT code, 2 runs (26 to 28 atoms): 231 to 392 s each on 32 vCPUs (AMD EPYC).", "PBE0-D3(BJ) saddle search and vibrations, in the DFT code, 2 runs (40 atoms): 113 to 125 s each on 16 vCPUs (AMD EPYC).", "CCSD(T) in a triple-zeta basis, and MP2 in a quadruple-zeta one, in the DFT code (14 atoms): 24 s on 16 vCPUs (AMD EPYC)."]}